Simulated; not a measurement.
{"formula": "Pd4Pt4Zn", "space_group": "I4/mmm", "property": "plasma frequency and Fermi velocity", "method": {"name": "r²SCAN", "program": "The DFT code and BoltzTraP2 26.3.1", "known_error": "In our tests on 28 metals, its plasma frequencies missed the measured ones by 13% in the median and were mostly too high, most of all in the magnets Fe and FeSn, at 1.7 and 2.6 times the measured."}, "notes": ["BoltzTraP2 interpolated the bands from 7017 irreducible k-points. The sums over the Fermi surface are at 300 K, without spin–orbit coupling. The plasma frequency is Drude's, unscreened. All electrons are taken to have one mean free path λ, which isn't calculated. Correlations that make electrons heavier are left out."], "values": {"plasma_frequency_eV": 5.54, "rms_fermi_velocity_1e5_m_per_s": 3.93, "resistivity_times_mean_free_path_1e-16_ohm_m2": 7.61, "lowest_plasma_frequency_eV": 5.53, "highest_plasma_frequency_eV": 5.54, "resistivity_times_mean_free_path_along_best_axis_1e-16_ohm_m2": 7.5, "resistivity_times_mean_free_path_along_worst_axis_1e-16_ohm_m2": 7.66}, "structure": {"cell": {"a": 8.24, "c": 3.95}, "sites": [["Pd", "8i", 0.3292, 0, 0], ["Pt", "8h", 0.3359, 0.3359, 0], ["Zn", "2a", 0, 0, 0]], "relaxed_in": "r²SCAN", "starting_structure": "a calculated one from the Alexandria database"}, "ground_state": {"method": "r²SCAN", "program": "dft", "energy_above_hull_meV_per_atom": 23, "magnetic_order": "none"}, "notes_on_the_results": {"notes": ["The plasma frequency is 5.54 eV in the ab plane and 5.53 along c, with a root mean square of 5.54. On their own k-mesh, these sums have 1.13 states per eV and atom at the Fermi level.", "The resistivity times λ is 7.66 × 10⁻¹⁶ Ω m² in the ab plane and 7.50 along c, with a harmonic mean of 7.61."]}, "run_times": {"this_property": ["r²SCAN single point with band energies, 2 runs (9 atoms, 320 k-points): 19 s (bands at 78 k-points) and 27 s (bands at 159 k-points) on 4 vCPUs (Intel Xeon).", "r²SCAN single point with band energies, 17 runs (9 atoms, 320 k-points): from 12 s (bands at 320 k-points) to 42 s (bands at 1,002 k-points) on 16 vCPUs, summing to 5.1 min.", "BoltzTraP2, band interpolation and Boltzmann transport, 5 runs (9 atoms, 8 bands): from 12 s (159 irreducible k-points) to 54 s (2,418 irreducible k-points) on 4 vCPUs (AMD EPYC), summing to 1.8 min.", "BoltzTraP2, band interpolation and Boltzmann transport (9 atoms, 8 bands, 7,017 irreducible k-points): 4.0 min on 32 vCPUs (Intel Xeon).", "Together these used 3.6 vCPU-hours."]}}